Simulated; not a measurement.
{"formula": "Sr3BCNCl2", "space_group": "Pnma", "property": "surface energy and band edges", "of": {"face": "(1 0 0)", "termination": "Cl, with Cl at 0.68 Å beneath it as cut"}, "method": {"name": "r²SCAN on a slab, with HSE06 for the band edges that are marked so", "program": "dft", "known_error": "In our tests on ten faces, ionisation energies were on average 0.4 eV off in HSE06 and 0.8 in r²SCAN, and up to 1.1 and 1.7 too low (MgO), and seven faces' affinities 0.3 and 0.4 eV off on average, and up to 0.9 and 1.2; the surface energy is untested."}, "notes": ["The band edges are the crystal's own, and leave out the face's states in the gap.", "The cut isn't flat, but goes round some atoms.", "The cut breaks 16.8 Sr–Cl (3.06 to 3.16 Å) bonds per nm², for the two new faces together.", "The slab is bare and stoichiometric. A learned potential (PET-OMat) chose its cut and starting positions, from which r²SCAN relaxed it, with its middle held. A reconstruction may have been missed.", "The remaining notes are on the crystal's structure and ground state.", "The gap in r²SCAN is typically 20 to 30% too narrow, by our tests."], "values": {"surface_energy_J_per_m2": 0.38, "ionisation_energy_eV": 4.56, "electron_affinity_eV": 2.37, "ionisation_energy_hse06_eV": 4.93, "electron_affinity_hse06_eV": 2.18, "gap_at_face_eV": 1.98, "empty_surface_states_below_conduction_bottom_eV": 0.21, "tensile_surface_stress_averaged_over_directions_N_per_m": 0.1, "outer_atoms_move_out_from_slab_middle_A": {"Cl": -0.25}}, "structure": {"cell": {"a": 14.617, "b": 4.073, "c": 11.674}, "sites": [["Sr", "4c", 0.1111, 0.25, 0.1325], ["Sr", "4c", 0.3241, 0.25, 0.3016], ["Sr", "4c", 0.3573, 0.25, 0.9381], ["B", "4c", 0.2557, 0.25, 0.6089], ["C", "4c", 0.2849, 0.25, 0.7265], ["N", "4c", 0.2426, 0.25, 0.4935], ["Cl", "4c", -0.0028, 0.25, 0.3603], ["Cl", "4c", 0.0435, 0.25, 0.8915]], "relaxed_in": "r²SCAN", "starting_structure": "a calculated one from the Materials Project", "slab": {"atoms": 64, "thickness_A": 29.2, "surface_cell": {"a": 4.07, "b": 11.67, "gamma": 90.0}}}, "ground_state": {"method": "r²SCAN", "program": "dft", "energy_above_hull_meV_per_atom": 0, "magnetic_order": "none"}, "run_times": {"this_property": ["The learned potential PET-OMat, first guess at the structure, which DFT may not use (32 atoms): 13 s on 4 vCPUs (AMD EPYC).", "The learned potential PET-OMat, screening and relaxations of candidate slabs, 4 runs: from 4.5 min (at most 200 atoms, 2 faces) to 17 min (at most 128 atoms, 13 faces) on 16 vCPUs, summing to 34 min.", "r²SCAN relaxation in a fixed cell, 6 runs (cell with vacuum): from 21 s (32 atoms, 8 k-points, 6 steps) to 90 s (96 atoms, 6 k-points, 7 steps) on 16 vCPUs (AMD EPYC), summing to 5.1 min.", "r²SCAN single point, 9 runs: from 12 s (32 atoms, 10 k-points, cell with vacuum) to 81 s (64 atoms, 14 k-points, cell with vacuum) on 16 vCPUs, summing to 5.5 min.", "r²SCAN single point, 3 runs (32 atoms): from 24 s (6 k-points, cell with vacuum) to 27 s (30 k-points) on 4 vCPUs (AMD EPYC), summing to 78 s.", "r²SCAN single point with band energies, 3 runs (cell with vacuum): from 57 s (64 atoms, 10 k-points, bands at 21 k-points) to 2.7 min (96 atoms, 14 k-points, bands at 15 k-points) on 16 vCPUs (AMD EPYC), summing to 5.5 min.", "r²SCAN single point with band energies (32 atoms, 12 k-points, bands at 1 k-point): 22 s on 4 vCPUs (AMD EPYC).", "HSE06 single point with band energies (32 atoms, 12 k-points, bands at 2 k-points): 28 s on 32 vCPUs (AMD EPYC).", "HSE06 single point, 3 runs (cell with vacuum): from 53 s (32 atoms, 6 k-points) to 3.1 min (64 atoms, 4 k-points) on 16 vCPUs, summing to 5.2 min.", "Together these used 15 vCPU-hours.", "These runs were for 3 cuts of its faces together."]}}